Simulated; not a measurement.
{"formula": "Nd3Ga", "space_group": "Pm-3m", "property": "electron–phonon coupling and superconductivity", "method": {"name": "Harmonic phonons and their coupling to the electrons by linear response in r²SCAN, without spin–orbit coupling, and then the isotropic Eliashberg equations, with an assumed μ* of 0.13, the conventional value (arXiv:cond-mat/9604124), which we take at the phonons' root mean square energy", "program": "our DFT code", "known_error": "In our tests on 39 superconductors it gave 0.3 to 5.5 times the measured transition temperature, and typically 1.3 times, on 20 its λ was typically 1.5 times the value inferred from experiment, and a few metals that hardly superconduct, or don't, got transitions of up to 12 K, but no crystal in those tests has 4f moments."}, "notes": ["The mesh of phonons stands for a supercell 21 Å wide. The electrons' smearing of 0.4 eV, with which the phonons were calculated, can hide a weak charge-density wave. For the sums over the Fermi surface, the phonons and their coupling were interpolated onto a much denser mesh.", "Our own script gets the gap at 0 K, which is Δ and not 2Δ, from the isotropic transition by Mitrović's fit, the coherence length from that gap, and the penetration depth from λ and the plasma energy, as means over directions for a crystal without defects.", "The remaining notes are on the crystal's structure and ground state.", "A real form can lie above another if it is made at high pressure or temperature. DFT can also misrank two forms, as r²SCAN puts rutile above anatase, and hcp Co above bcc.", "Nd is calculated as trivalent, with its 4f electrons held in the core, so their moment and levels are left out. Its PAW file is pslibrary's, regenerated with an added f projector that was set by agreement with VASP."], "caution": "The crystal's structure or ground state is in some doubt; see the notes after the results.", "values": {"electron_phonon_coupling_lambda": 1.97, "lambda_by_the_element_that_moves": {"Nd": 1.77, "Ga": 0.21}, "three_lowest_branches_share_of_lambda_percent": 43, "most_strongly_coupled_share_of_the_zone_that_gives_half_of_lambda_percent": 41, "superconducting_temperature_without_4f_moments_K": 12, "superconducting_temperature_at_other_mu_star_without_4f_moments_K": {"0.10": 13, "0.16": 11}, "superconducting_temperature_anisotropic_without_4f_moments_K": 12, "superconducting_temperature_by_mcmillans_formula_without_4f_moments_K": 10, "superconducting_temperature_by_allen_and_dynes_formula_without_4f_moments_K": 12, "superconducting_gap_without_4f_moments_meV": 2.5, "gap_spread_without_4f_moments_percent": 20, "london_penetration_depth_without_4f_moments_nm": 83, "coherence_length_without_4f_moments_nm": 11, "sommerfeld_coefficient_with_phonon_enhancement_mJ_per_K2_per_mol_of_formula_units": 38, "states_of_both_spins_at_fermi_level_per_eV_per_atom": 1.36, "plasma_energy_eV": 4.1, "root_mean_square_fermi_speed_1e6_m_per_s": 0.37, "coupling_weighted_logarithmic_mean_phonon_energy_meV": 6.8, "coupling_weighted_root_mean_square_phonon_energy_meV": 8.2, "lambda_times_mean_square_phonon_energy_meV2": 130, "phonon_energy_below_which_half_of_lambda_lies_meV": 6.6, "highest_phonon_energy_meV": 19}, "structure": {"cell": {"a": 4.849}, "sites": [["Nd", "3c", 0, 0.5, 0.5], ["Ga", "1a", 0, 0, 0]], "relaxed_in": "r²SCAN", "starting_structure": "a calculated one from the Materials Project"}, "ground_state": {"method": "r²SCAN", "program": "our DFT code", "energy_above_hull_meV_per_atom": 73, "magnetic_order_without_4f_moments": "none"}, "notes_on_the_results": {"notes": ["The anisotropic transition temperature is from equations that let the gap vary over the Fermi surface, and follow the density of states away from the Fermi level. At a quarter of that temperature, the middle 90% of the states at the Fermi level have gaps of 2.22 to 2.71 meV, a spread of 20% of their mean.", "With an eighth of the points on the mesh for the Fermi surface, λ comes out within 1%, and the transition within 0.1 K. The full mesh's density of states is within 3% of the converged one. There were 4 runs, in which the phonons' mesh, the k-points and the Fermi surface's mesh stood for supercells of the following widths. At 15, 44 and 97 Å, the softest phonons depended much on their interpolation, and λ was 1.98. At 17, 34 and 118 Å, a calculated phonon was imaginary, at 0.8i meV, and λ was 1.99. At 17, 50 and 118 Å, λ was 1.98. The run at 21, 62 and 110 Å gave this result. Since another run had very soft or imaginary phonons, the crystal may be nearly unstable, and the result is rougher than usual.", "Its λ is over 1.3, and one so large is often overstated. In our test, three compounds with one got about two to four times the λ that measurements give. The Fermi level lies on a narrow peak, where the density of states is 25% above its mean over about 0.2 eV either way. The smeared phonons don't feel that peak, and scattering would wash it out, so λ may be too high. The 4f moments of Nd, which would break the pairs and could remove any transition, are left out.", "The remaining notes are on the crystal's structure and ground state.", "Another structure of this formula, one from Alexandria in space group I-4, lies 29 meV per atom below the crystal."]}, "run_times": {"this_property": ["Our DFT code, r²SCAN single point (4 atoms, 5×5×5 k-mesh): 4 s on 4 vCPUs (Intel Xeon).", "Our DFT code, r²SCAN relaxation, 2 runs (4 atoms, 4 steps): 8 s (500 k-points) and 14 s (2,048 k-points) on 4 vCPUs (Intel Xeon).", "Our DFT code, r²SCAN DFPT electron–phonon coupling with its ground state, Boltzmann resistivity and Eliashberg equations, 3 runs (4 atoms): from 4.4 min (9×9×9 k-mesh, 3×3×3 q-mesh, 20×20×20 fine k- and q-mesh) to 10 min (256 k-points, 32-point q-mesh, 10,976-point fine k- and q-mesh) on 16 vCPUs (Intel Xeon), summing to 23 min.", "Our DFT code, r²SCAN DFPT electron–phonon coupling with its ground state, Boltzmann resistivity and Eliashberg equations (4 atoms, 1,458 k-points, 54-point q-mesh, 8,192-point fine k- and q-mesh): 5.6 min on 60 vCPUs (Intel Xeon).", "Together these used 12 vCPU-hours."]}}